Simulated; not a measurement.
{"formula": "Cu2CdGeTeSe3", "space_group": "Cm", "property": "band gap", "method": {"name": "HSE06, without phonons or spin–orbit coupling, but for the values that name the coupling", "program": "dft", "known_error": "In our tests on 80 compounds of Cu or Ag, HSE06 missed the measured gap by 0.35 eV on average, and was usually too narrow."}, "notes": ["The change that spin–orbit coupling makes to the gap is from HSE06 made self-consistent with it.", "The remaining notes are on the crystal's structure and ground state.", "The ground state's two gaps alone don't show whether spin–orbit coupling has inverted the bands."], "structure": {"cell": {"a": 8.29, "b": 8.259, "c": 6.937, "beta": 125.91}, "sites": [["Cu", "4b", 0, 0.2365, 0], ["Cd", "2a", 0.4921, 0, 0.4749], ["Ge", "2a", 0.978, 0, 0.4824], ["Te", "2a", 0.3632, 0, 0.7678], ["Se", "2a", 0.8868, 0, 0.7536], ["Se", "4b", 0.3545, 0.2704, 0.2157]], "relaxed_in": "r²SCAN+rVV10", "starting_structure": "a calculated one from the Open Quantum Materials Database"}, "values": {"band_gap_eV": 0.8, "gap_type": "direct", "valence_top_at": "Γ", "conduction_bottom_at": "Γ", "least_direct_gap_eV": 0.8, "band_gap_with_spin_orbit_eV": 0.68, "least_direct_gap_with_spin_orbit_eV": 0.68}, "ground_state": {"method": "r²SCAN+rVV10", "program": "dft", "energy_above_hull_meV_per_atom": 17, "band_gap_eV": 0.14, "band_gap_with_spin_orbit_eV": 0.07, "magnetic_order": "none"}, "run_times": {"this_property": ["HSE06 single point with band energies, 6 runs (8 atoms): from 27 s (45 k-points, bands at 3 k-points) to 48 s (45 k-points, bands at 5 k-points) on 16 vCPUs (AMD EPYC), summing to 3.8 min.", "HSE06 single point, 3 runs (8 atoms): from 49 s (45 k-points) to 76 s (75 k-points) on 16 vCPUs (AMD EPYC), summing to 3.0 min.", "HSE06+SOC single point (8 atoms, 60 k-points): 2.6 min on 16 vCPUs (AMD EPYC).", "HSE06+SOC single point with band energies (8 atoms, 60 k-points, bands at 5 k-points): 3.2 min on 32 vCPUs (AMD EPYC).", "Together these used 4.2 vCPU-hours."]}}